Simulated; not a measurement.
{"formula": "Mg2Pd5Sb", "space_group": "Pbam", "property": "orbital make-up of the electronic states", "method": {"name": "r²SCAN, with Löwdin's projections of the states", "program": "our DFT code", "known_error": "In our tests on 61 crystals, our DFT code and VASP agreed within 0.05 eV on a centre and 1 point on a share nine times in ten, but another choice of orbitals often changes a share by 10 to 60% of itself, and typically moves a centre by 0.1 eV, or by 0.3 for an early metal's d and 0.7 for a metal's p."}, "notes": ["Our DFT code projects the states on free atoms' orbitals, made orthogonal by Löwdin's method, and our own script averages over energy, so counts and shares are approximate.", "A shell's centre is the mean energy of the middle 80% of its filled states, over all its element's atoms, and its marks are the means around their 10% and 90% points. Its count includes its share of the bonds, so a formally empty shell has one too.", "Energies are from the Fermi level, and states are counted down to −12 eV, or −17 for Sb 5s and Sb 5p. A shell may have gaps between its marks, so its centre is a mean and needn't be a level. Weight in a distant band can pull a mark far out, and the centre too.", "Densities of states are of both spins, and are converged to about 5%, except beside narrow peaks and in dips. Those at the Fermi level are averaged over about 0.1 eV, so beside a steep edge they take in its tail.", "The rest of the states lies in shells that aren't named, such as most elements' outer s, or in no orbital, as between the atoms. Most metals' empty p shells aren't projected on, so their neighbours' counts and shares take in part of that weight.", "These states are calculated without spin–orbit coupling, which would split Sb 5p."], "structure": {"cell": {"a": 5.555, "b": 10.901, "c": 4.213}, "sites": [["Mg", "4g", 0.1757, 0.1433, 0], ["Pd", "2b", 0, 0, 0.5], ["Pd", "4g", 0.1982, 0.3891, 0], ["Pd", "4h", 0.0694, 0.7442, 0.5], ["Sb", "2d", 0, 0.5, 0.5]], "relaxed_in": "r²SCAN", "starting_structure": "a calculated one from the Alexandria database"}, "values": {"filled_shells": {"Pd 4d": {"electrons_per_atom": 9.5, "centre_eV": -3.26, "lower_mark_eV": -5.0, "upper_mark_eV": -1.7}, "Sb 5s": {"electrons_per_atom": 1.6, "centre_eV": -10.65, "lower_mark_eV": -11.6, "upper_mark_eV": -3.4}, "Sb 5p": {"electrons_per_atom": 3.6, "centre_eV": -4.66, "lower_mark_eV": -6.6, "upper_mark_eV": -1.0}}, "states_at_the_fermi_level_per_eV_per_atom": 0.39, "mean_states_per_eV_per_atom_in_ranges_from_the_fermi_level": {"−1.5 to 0 eV": 0.38, "−0.3 to 0 eV": 0.32, "0 to 0.3 eV": 0.38, "0 to 1.5 eV": 0.33}, "shares_at_the_fermi_level_percent": {"Pd 4d": 47, "Sb 5p": 15, "Sb 5s": 4, "the rest": 35}, "states_at_the_fermi_level_per_eV_per_atom_of_its_element": {"Pd 4d": 0.29, "Sb 5s": 0.12, "Sb 5p": 0.45}}, "ground_state": {"method": "r²SCAN", "program": "our DFT code", "energy_above_hull_meV_per_atom": 0, "magnetic_order": "none"}, "notes_on_the_results": {"notes": ["Within 1.5 eV of the Fermi level the density of states, per eV and atom and averaged over about 0.1 eV, is highest (1.03) at the lower end of that range. Within 1.5 eV of the Fermi level it is lowest (0.17) at −0.75 eV."]}, "run_times": {"this_property": ["Our DFT code, r²SCAN single point with density of states (16 atoms, 252 k-points, 1,152-point k-mesh for the density of states): 74 s on 16 vCPUs (Intel Xeon)."]}}